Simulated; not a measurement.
{"formula": "Ag5Zn2Al4", "space_group": "C2/m", "property": "relaxed structure and formation energy", "method": {"name": "r²SCAN", "program": "dft", "known_error": "On alloys and other crystals with few anions or none in our tests, it missed measured formation enthalpies by 0.05 eV per atom and volumes by 1.5% on average. Its competing phases and elements may have used any of our builds. Put on one zero, their energies agreed within 0.13 meV per atom in nine of ten, but about one magnetic run in fifty ended in another state."}, "notes": ["A learned potential took the relaxation's first steps, and DFT finished it. No distortion of lower symmetry was looked for, except any that an order of spins or orbitals brings, so the crystal may be unstable against one.", "The hull is built from a list of measured and predicted phases of these elements, in the same method. Most of those were relaxed by a learned potential and then loosely by DFT, which in a few left the potential's cell as it was.", "In our tests the cohesive energies of 22 transition metals missed by 0.4 eV per atom on average, and a compound carries its elements' errors in proportion.", "The states at the Fermi level are averaged over about 0.1 eV.", "A label such as Ag1 counts that element's sites, in the structure's order.", "The formation energy is relative to fcc Ag, hcp Zn and fcc Al.", "Our list of phases has no other structure of this formula, so none was compared."], "structure": {"cell": {"a": 18.57, "b": 2.998, "c": 6.551, "beta": 94.18}, "sites": [["Ag", "2a", 0, 0, 0], ["Ag", "4i", 0.3175, 0, 0.5192], ["Ag", "4i", 0.3658, 0, 0.9714], ["Zn", "4i", 0.0832, 0, 0.6768], ["Al", "4i", 0.2279, 0, 0.8251], ["Al", "4i", 0.4568, 0, 0.6662]], "relaxed_in": "r²SCAN", "before_relaxation": {"source": "a calculated one from the Alexandria database", "space_group": "C2/m", "cell": {"a": 18.85, "b": 3.029, "c": 6.583, "beta": 94.28}, "sites": [["Ag", "2a", 0, 0, 0], ["Ag", "4i", 0.3175, 0, 0.5207], ["Ag", "4i", 0.3653, 0, 0.9704], ["Zn", "4i", 0.0833, 0, 0.6773], ["Al", "4i", 0.2282, 0, 0.8247], ["Al", "4i", 0.4563, 0, 0.6647]]}}, "values": {"formation_energy_eV_per_atom": -0.009, "energy_above_hull_meV_per_atom": 36, "cohesive_energy_eV_per_atom": 2.89, "band_gap_eV": 0.0, "states_at_fermi_level_per_eV_per_atom": 0.27, "unenhanced_sommerfeld_coefficient_mJ_per_K2_per_mol_of_atoms": 0.63, "density_g_per_cm3": 7.1, "volume_Å3_per_atom": 16.54, "magnetic_order": "none", "dimensions_of_bonding": 3, "is_polar": false, "nearest_neighbours_Å": {"Ag–Al": 2.67, "Ag–Zn": 2.71}, "neighbours": {"Ag1": "2 Zn at 2.71 Å, 4 Al at 2.72 Å and 6 Ag (4 at 2.90 and 2 at 3.00 Å) [cuboctahedron]", "Ag2": "4 Al (1 at 2.69, 1 at 2.70 and 2 at 2.79 Å), 2 Zn at 2.76 Å and 5 Ag (2 at 2.92, 2 at 3.00 and 1 at 3.03 Å)", "Ag3": "4 Al (1 at 2.67, 1 at 2.71 and 2 at 2.72 Å), 2 Zn at 2.85 Å and 5 Ag (2 at 2.90, 2 at 3.00 and 1 at 3.03 Å)", "Zn": "5 Ag (1 at 2.71, 2 at 2.76 and 2 at 2.85 Å), 5 Al (2 at 2.76, 2 at 2.78 and 1 at 2.79 Å) and 2 Zn at 3.00 Å [anticuboctahedron]", "Al1": "6 Ag at 2.67 to 2.79 Å, 1 Zn at 2.79 Å and 4 Al (2 at 2.81 and 2 at 3.00 Å)", "Al2": "4 Ag (1 at 2.69, 1 at 2.71 and 2 at 2.72 Å), 4 Zn (2 at 2.76 and 2 at 2.78 Å) and 3 Al (1 at 2.80 and 2 at 3.00 Å)"}, "lowest_mixture_of_other_formulas": [{"formula": "AgAl", "space_group": "Pmmn", "share_of_atoms": 0.727, "formation_energy_eV_per_atom": -0.043, "structure_is_from": "Alexandria"}, {"formula": "AgZn2", "space_group": "Fd-3m", "share_of_atoms": 0.273, "formation_energy_eV_per_atom": -0.048, "structure_is_by_analogy": true}], "energy_above_that_mixture_meV_per_atom": 36}, "notes_on_the_results": {"notes": ["No lower state came from starting with parallel spins."]}, "run_times": {"relaxation_and_ground_state": ["The learned potential PET-MAD, first guess at the structure, which DFT may not use (11 atoms): 13 s on 4 vCPUs (AMD EPYC).", "r²SCAN single point, 2 runs (11 atoms): 13 s (225 k-points, light settings) and 14 s (60 k-points, spin-polarised) on 4 vCPUs (AMD EPYC).", "r²SCAN single point, 3 runs (11 atoms): from 8 s (225 k-points, spin-polarised, light settings) to 11 s (560 k-points) on 16 vCPUs (AMD EPYC), summing to 29 s.", "r²SCAN relaxation, 2 runs (11 atoms): 17 s (240 k-points, 7 steps) and 21 s (560 k-points, 4 steps) on 16 vCPUs (AMD EPYC).", "r²SCAN single point with band energies (11 atoms, 270 k-points, bands at 354 k-points): 13 s on 16 vCPUs (AMD EPYC).", "Together these used 24 vCPU-minutes."]}}